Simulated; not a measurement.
{"formula": "PdAl", "space_group": "P2_13", "property": "lattice thermal conductivity", "of": {"temperature_K": 600}, "method": {"name": "the phonons' Boltzmann equation with three-phonon, four-phonon and isotope scattering but none by electrons, and wave-like tunnelling between branches, on forces from r²SCAN", "program": "Our DFT code, phono3py 4.13 and FourPhonon 1.3, with our own scripts for the force constants", "known_error": "In our test on six metals, against the lattice's part in published calculations that have the electrons' scattering, three came within 15% and three were about 2 to 4 times too high, and four carbides and nitrides that we checked for their high values were 4 to 9 times too high."}, "notes": ["The conductivity is a mean over directions, for the perfect lattice as it is at 0 K, whether or not that survives to this temperature.", "The force constants were fitted to the forces in 108 randomly displaced supercells, without the long-range forces of Born charges, which need a gap.", "In r²SCAN the crystal has no gap, or one of under 0.1 eV. Heat that electrons carry, which is most of a good metal's, is left out, and so is their scattering of phonons. In our test, InAs, InSb and black phosphorus, whose calculated gaps are under 0.1 eV, came within 13% of their measured conductivities. Cu, TiC and θ-TaN came within 15% of the lattice's part in published calculations that have that scattering, but W was 4 times as high. Al was about 2 to 3.5 times as high as published even without it.", "The strongest bonds set the cubic forces' share, which says little of a loosely held atom.", "The carriers' medians are weighted by the heat that each mode carries, and that of the free path needn't be the product of the other two. These medians follow whichever modes still carry the heat, so more scattering can raise them.", "Branches are counted from the lowest at each wavevector.", "The phonons' mesh has 1,331 wavevectors, and a listed mode's share of the heat is that of all its equivalent wavevectors together. The modes nearest Γ also stand for the longer waves that the mesh misses, so their shares, and those of the lowest frequencies, depend on the mesh.", "Tunnelling between branches is in the conductivity, and is left out of the shares of the heat and of the medians. Tunnelling isn't calculated again for any figure in grains, with one isotope or without four-phonon scattering.", "The grains' walls are taken to scatter every phonon.", "The heat capacity and the diffusivity too are the vibrations' alone.", "The supercells' electrons are smeared by 0.2 eV, which weakens any anomaly that comes from the Fermi surface.", "Wavevectors q are in the reciprocal axes of the conventional cell."], "caution": "Some of these results are doubtful; see the notes after them.", "structure": {"cell": {"a": 4.865}, "sites": [["Pd", "4a", 0.1023, 0.1023, 0.1023], ["Al", "4a", 0.4056, 0.4056, 0.4056]], "relaxed_in": "r²SCAN", "starting_structure": "a calculated one from the Materials Project"}, "values": {"conductivity_W_per_m_K": 3.6, "isotopically_pure_conductivity_W_per_m_K": 3.6, "conductivity_in_100_nm_grains_W_per_m_K": 2.7, "lattice_thermal_diffusivity_mm2_per_s": 1.3, "isochoric_heat_capacity_MJ_per_m3_K": 2.81, "heat_carriers": {"median_free_path_nm": 26, "median_speed_km_per_s": 2.9, "median_lifetime_ps": 7.3, "percent_of_heat_capacity_that_carries_half_the_heat": 0.81}, "frequency_below_which_heat_is_carried_cm-1": {"50%": 67, "90%": 108}, "percent_of_heat_by_frequency_cm-1": {"0 to 20": 6, "20 to 40": 15, "40 to 60": 24, "60 to 80": 21, "80 to 100": 18, "100 to 120": 9, "120 to 140": 2, "over 140": 5}, "percent_of_heat_by_branch": {"1": 28, "2": 26, "3": 36, "4": 3, "5": 1, "6": 0, "7 to 24": 6}, "modes_that_carry_the_most_heat": [{"branch": 3, "at": "q = (1/11, 1/11, 0)", "equivalent_wavevectors": 12, "frequency_cm-1": 50, "speed_km_per_s": 5.4, "lifetime_ps": 19, "percent_of_heat": 8.2}, {"branch": 3, "at": "q = (1/11, 0, 0)", "equivalent_wavevectors": 6, "frequency_cm-1": 36, "speed_km_per_s": 5.7, "lifetime_ps": 28, "percent_of_heat": 7.7}, {"branch": 3, "at": "q = (2/11, 1/11, 1/11)", "equivalent_wavevectors": 24, "frequency_cm-1": 82, "speed_km_per_s": 4.6, "lifetime_ps": 7.3, "percent_of_heat": 3.5}, {"branch": 1, "at": "q = (1/11, 0, 0)", "equivalent_wavevectors": 6, "frequency_cm-1": 18, "speed_km_per_s": 3.0, "lifetime_ps": 38, "percent_of_heat": 3.0}, {"branch": 3, "at": "q = (1/11, 1/11, 1/11)", "equivalent_wavevectors": 8, "frequency_cm-1": 60, "speed_km_per_s": 5.2, "lifetime_ps": 11, "percent_of_heat": 2.6}, {"branch": 2, "at": "q = (1/11, 0, 0)", "equivalent_wavevectors": 6, "frequency_cm-1": 19, "speed_km_per_s": 2.9, "lifetime_ps": 34, "percent_of_heat": 2.5}, {"branch": 3, "at": "q = (2/11, 0, 1/11)", "equivalent_wavevectors": 12, "frequency_cm-1": 76, "speed_km_per_s": 4.8, "lifetime_ps": 8.8, "percent_of_heat": 2.3}, {"branch": 3, "at": "q = (2/11, 1/11, 0)", "equivalent_wavevectors": 12, "frequency_cm-1": 76, "speed_km_per_s": 4.8, "lifetime_ps": 8.7, "percent_of_heat": 2.3}], "heat_capacity_weighted_anharmonic_linewidth_percent_of_frequency": 3.6, "cubic_forces_at_classical_thermal_displacements_percent_of_harmonic": 24, "four_phonon_percent_of_heat_carrying_phonons_scattering": 9, "tunnelling_percent_of_conductivity": 4}, "ground_state": {"method": "r²SCAN", "program": "our DFT code", "energy_above_hull_meV_per_atom": 0, "magnetic_order": "none"}, "notes_on_the_results": {"notes": ["Its phonons live so long that scattering by electrons, which is left out, may well dominate. So the conductivity may be several times too high, and fall too fast with temperature.", "The conductivity would be 10% higher without four-phonon scattering, and unchanged in the relaxation-time approximation.", "Our own correction for the longest sound waves, which phono3py's mesh samples poorly, gives 11% of the conductivity.", "A separate calculation of its harmonic spectrum, by frozen waves, found no imaginary mode at its own wavevectors.", "The remaining notes are on the crystal's structure and ground state.", "Only estimates put some other structures of this formula higher, so one may still be lower. They rest partly on a stored DFT result in VASP's r²SCAN+rVV10, shifted by a fit to the scale of our DFT code's r²SCAN, and partly on a structure that a learned potential relaxed, and DFT didn't."]}, "run_times": {"this_property": ["Drawing of randomly displaced supercells: 2 s on 4 vCPUs (AMD EPYC).", "Our DFT code, r²SCAN single point, 112 runs: from 7 s (24 atoms, 50 k-points) to 57 s (40 atoms, 40 k-points) on 16 vCPUs, summing to 41 min.", "phono3py and FourPhonon, phonon Boltzmann transport with three-phonon scattering and randomly sampled four-phonon processes, after a fit of force constants to given forces (8 atoms, 1,331 three-phonon q-points): 81 s on 16 vCPUs (Intel Xeon).", "Together these used 11 vCPU-hours."]}}